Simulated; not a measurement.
{"formula": "NaCo2As3O10", "space_group": "P-1", "property": "altermagnetism and spin splitting", "method": {"name": "r²SCAN+U (U = 2.3 eV on Co)", "program": "dft", "known_error": "Its classing of a given order agreed with a second analysis for all 137 antiferromagnets in our tests, so it is as sure as the calculated order and structure."}, "notes": ["These values belong to the calculated collinear order, which may well not be the real one, and another order would have others.", "The remaining notes are on the crystal's structure and ground state.", "In our tests on oxides, the gap in r²SCAN with a U missed measured ones by 0.5 eV on average, and was about as often too wide as too narrow.", "r²SCAN+U can choose the wrong magnetic order, or give one to a crystal that really has none."], "values": {"is_altermagnet": false, "largest_spin_moment_within_a_sphere_μB": 2.62}, "structure": {"cell": {"a": 6.79, "b": 7.84, "c": 8.736, "alpha": 108.25, "beta": 108.26, "gamma": 100.17}, "sites": [["Na", "2i", 0.2452, 0.2019, 0.0514], ["Co", "2i", 0.0482, 0.851, 0.362], ["Co", "2i", 0.395, 0.67, 0.5616], ["As", "2i", 0.0415, 0.2435, 0.3294], ["As", "2i", 0.2653, 0.5729, 0.8792], ["As", "2i", 0.488, 0.1243, 0.7099], ["O", "2i", 0.0111, 0.0171, 0.2224], ["O", "2i", 0.0702, 0.698, 0.5224], ["O", "2i", 0.1024, 0.7189, 0.8599], ["O", "2i", 0.1251, 0.3768, 0.8761], ["O", "2i", 0.2297, 0.1006, 0.5863], ["O", "2i", 0.294, 0.384, 0.3922], ["O", "2i", 0.341, 0.7871, 0.3691], ["O", "2i", 0.4069, 0.5699, 0.7565], ["O", "2i", 0.4713, 0.7037, 0.0874], ["O", "2i", 0.4734, 0.0623, 0.2471]], "relaxed_in": "r²SCAN+U (U = 2.3 eV on Co)", "starting_structure": "a measured one from the Crystallography Open Database"}, "ground_state": {"method": "r²SCAN+U", "program": "dft", "energy_above_hull_meV_per_atom": 3, "magnetic_order": "antiferromagnetic"}, "notes_on_the_results": {"notes": ["In the calculated order, spins are parallel out to 3.11 Å, and opposed in all of the Co1–Co2 pairs at 3.28 Å and in all of the Co2–Co2 pairs at 3.29 Å. An element's sites are numbered as they come in the structure. The real crystal's pattern can be another.", "It isn't an altermagnet, since a translation takes one spin's atoms to the other's, which makes the two spins' bands the same at every k-point. None of the orders that were searched is one."]}}